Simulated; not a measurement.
{"formula": "InAl7N8", "space_group": "Cm", "property": "orbital make-up of the electronic states", "method": {"name": "r²SCAN, with Löwdin's projections of the states", "program": "our DFT code", "known_error": "In our tests on 61 crystals, our DFT code and VASP agreed within 0.05 eV on a centre and 1 point on a share nine times in ten, but another choice of orbitals often changes a share by 10 to 60% of itself, and typically moves a centre by 0.1 eV, or by 0.3 for an early metal's d and 0.7 for a metal's p."}, "notes": ["Our DFT code projects the states on free atoms' orbitals, made orthogonal by Löwdin's method, and our own script averages over energy, so counts and shares are approximate.", "A shell's centre is the mean energy of the middle 80% of its filled states, over all its element's atoms, and its marks are the means around their 10% and 90% points. Its count includes its share of the bonds, so a formally empty shell has one too.", "What a shell has below the lowest energy that is counted, as in the 2s bands of N, O and F, is left out, so its count can be short.", "Energies are from the valence-band top, and states are counted down to −12 eV, or −17 for In 5s. A shell may have gaps between its marks, so its centre is a mean and needn't be a level. Weight in a distant band can pull a mark far out, and the centre too.", "The shares of the highest filled and the lowest empty state are means over any states that are degenerate with them. Those within 0.3 eV can differ, since a flatter band nearby can outweigh that state.", "These states are calculated without spin–orbit coupling, which would split In 5p.", "The remaining notes are on the crystal's structure and ground state.", "The gap in r²SCAN is typically 20 to 30% too narrow, by our tests."], "caution": "Some of these results are doubtful; see the notes after them.", "values": {"filled_shells": {"In 5s": {"electrons_per_atom": 0.7, "centre_eV": -5.75, "lower_mark_eV": -14.5, "upper_mark_eV": -2.0}, "In 5p": {"electrons_per_atom": 0.9, "centre_eV": -2.49, "lower_mark_eV": -5.1, "upper_mark_eV": -0.3}, "Al 3p": {"electrons_per_atom": 0.8, "centre_eV": -3.03, "lower_mark_eV": -5.2, "upper_mark_eV": -1.1}, "N 2p": {"electrons_per_atom": 4.5, "centre_eV": -2.35, "lower_mark_eV": -4.9, "upper_mark_eV": -0.6}}, "shares_within_0.3_eV_of_the_valence_band_top_percent": {"N 2p": 90, "In 5p": 5, "Al 3p": 2, "the rest": 4}, "shares_within_0.3_eV_of_the_conduction_band_bottom_percent": {"In 5s": 16, "N 2p": 10, "Al 3p": 4, "In 5p": 1, "the rest": 69}, "shares_of_the_highest_filled_state_percent": {"N 2p": 93, "In 5p": 2, "Al 3p": 1, "the rest": 4}, "shares_of_the_lowest_empty_state_percent": {"In 5s": 17, "N 2p": 6, "the rest": 77}}, "structure": {"cell": {"a": 10.17, "b": 6.314, "c": 7.463, "beta": 132.77}, "sites": [["In", "2a", 0, 0, 0], ["Al", "2a", 0.0872, 0, 0.6678], ["Al", "2a", 0.5007, 0, 0.0077], ["Al", "2a", 0.5767, 0, 0.6676], ["Al", "4b", 0.2497, 0.2528, 0.5039], ["Al", "4b", 0.3372, 0.2498, 0.1753], ["N", "2a", 0.2086, 0, 0.0022], ["N", "2a", 0.277, 0, 0.6696], ["N", "2a", 0.6919, 0, 0.0059], ["N", "2a", 0.7505, 0, 0.6437], ["N", "4b", 0.0273, 0.2674, 0.1858], ["N", "4b", 0.4389, 0.2528, 0.5055]], "relaxed_in": "r²SCAN", "starting_structure": "an ordered model of a disordered alloy, made by putting other elements into a structure from the Materials Project or the Crystallography Open Database and relaxing it with the learned potential PET-OMat"}, "ground_state": {"method": "r²SCAN", "program": "our DFT code", "energy_above_hull_meV_per_atom": 46, "magnetic_order": "none"}, "notes_on_the_results": {"notes": ["The rest of the states lies in shells that aren't named, such as most elements' outer s, or in no orbital, as between the atoms. At the conduction-band bottom it is so large that the named shells are a poor description."]}, "run_times": {"this_property": ["Our DFT code, r²SCAN single point with density of states (16 atoms, 5×5×5 k-mesh, 12×12×12 k-mesh for the density of states): 41 s on 16 vCPUs (AMD EPYC)."]}}